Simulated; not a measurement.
{"formula": "Gd3GaO", "space_group": "Pm-3m", "property": "Bader charges", "method": {"name": "r²SCAN, with Bader's analysis of the density", "program": "our DFT code", "known_error": "In our tests on over 100 crystals, our DFT code's and VASP's mean charges of an element differed by 0.01 e in the median, and by about 0.3 e at most, in perchlorates, where our DFT code's match a calculation with all the electrons."}, "notes": ["A Bader charge is not an oxidation state: in a salt it's usually smaller, and in an alloy it also counts how the atoms share the space.", "Our own script averages the atoms' charges, and gives any maximum of the density on a bond between two like atoms of a non-metal or metalloid to those atoms.", "Electrons between the atoms, as in an electride, count as an atom's unless the density has a maximum there.", "The remaining notes are on the crystal's structure and ground state.", "r²SCAN can choose the wrong magnetic order in a metal."], "caution": "The crystal's structure or ground state is in some doubt; see the notes after the results.", "values": {"mean_charges_e": {"Gd": 1.15, "Ga": -1.94, "O": -1.51}, "mean_basin_volumes_Å3": {"Gd": 20.4, "Ga": 34.8, "O": 11.5}}, "structure": {"cell": {"a": 4.755}, "sites": [["Gd", "3c", 0, 0.5, 0.5], ["Ga", "1a", 0, 0, 0], ["O", "1b", 0.5, 0.5, 0.5]], "relaxed_in": "r²SCAN", "starting_structure": "a calculated one, made by putting other elements into a structure from the Materials Project or the Crystallography Open Database and relaxing it with the learned potential PET-OMat"}, "ground_state": {"method": "r²SCAN", "program": "our DFT code", "energy_above_hull_meV_per_atom": 55, "magnetic_order": "antiferromagnetic"}, "notes_on_the_results": {"notes": ["The remaining notes are on the crystal's structure and ground state.", "In its magnetic order, a distortion strains the crystal by up to 1.5%, which is averaged out in the structure that is given."]}, "run_times": {"this_property": ["Our DFT code, r²SCAN single point with Bader charges (10 atoms, 432 k-points, spin-polarised): 15 s on 16 vCPUs (AMD EPYC)."]}}